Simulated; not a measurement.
{"formula": "MgCoSn2V3(PO4)6", "space_group": "P1", "property": "orbital make-up of the electronic states", "method": {"name": "r²SCAN+U (U = 2.3 eV on Co and 1 eV on V), with Löwdin's projections of the states", "program": "our DFT code", "known_error": "In our tests on eleven compounds of Cr to Ni, VASP's U, which acts on other orbitals than our DFT code's, gave the d states 1 to 9 points more of the valence edge, in one made the lowest empty state another band's, and moved the d states' centre up by up to 0.4 eV and the anion's p down by up to 0.6 in the five where those were compared, while another choice of orbitals often changes a share by 10 to 60% of itself."}, "notes": ["Our DFT code projects the states on free atoms' orbitals, made orthogonal by Löwdin's method, and our own script averages over energy, so counts and shares are approximate.", "A shell's centre is the mean energy of the middle 80% of its filled states, over all its element's atoms, and its marks are the means around their 10% and 90% points. Its count includes its share of the bonds, so a formally empty shell has one too.", "What a shell has below the lowest energy that is counted, as in the 2s bands of N, O and F, is left out, so its count can be short.", "Energies are from the valence-band top, and states are counted down to −12 eV, or −17 for Sn 5s. A shell may have gaps between its marks, so its centre is a mean and needn't be a level. Weight in a distant band can pull a mark far out, and the centre too.", "The U lowers the filled states of the shell that it acts on and raises the empty ones, so these figures depend on its size.", "The shares of the highest filled and the lowest empty state are means over any states that are degenerate with them. Those within 0.3 eV can differ, since a flatter band nearby can outweigh that state.", "The rest of the states lies in shells that aren't named, such as most elements' outer s, or in no orbital, as between the atoms. Most metals' empty p shells aren't projected on, so their neighbours' counts and shares take in part of that weight.", "These states are calculated without spin–orbit coupling, which would split Sn 5p.", "The remaining notes are on the crystal's structure and ground state.", "In our tests on oxides, the gap in r²SCAN with a U missed measured ones by 0.5 eV on average, and was about as often too wide as too narrow.", "r²SCAN+U can choose the wrong magnetic order, or give one to a crystal that really has none."], "caution": "The crystal's structure or ground state is in some doubt; see the notes after the results.", "structure": {"cell": {"a": 8.341, "b": 8.408, "c": 9.073, "alpha": 90.27, "beta": 117.14, "gamma": 119.06}, "sites": [["Mg", "1a", -0.0086, -0.0052, -0.0009], ["Co", "1a", 0.2963, 0.2732, 0.895], ["Sn", "1a", 0.4656, 0.915, 0.8126], ["Sn", "1a", 0.6131, 0.4263, 0.406], ["V", "1a", 0.2795, 0.7437, 0.3934], ["V", "1a", 0.8782, 0.0706, 0.2843], ["V", "1a", 0.9009, 0.5675, 0.8031], ["P", "1a", 0.0763, 0.4452, 0.5831], ["P", "1a", 0.0943, 0.3805, 0.0988], ["P", "1a", 0.3641, 0.9372, 0.0907], ["P", "1a", 0.364, 0.1545, 0.5827], ["P", "1a", 0.7859, 0.8723, 0.5934], ["P", "1a", 0.8086, 0.6665, 0.0946], ["O", "1a", 0.008, 0.6966, 0.2621], ["O", "1a", 0.175, 0.1399, 0.4255], ["O", "1a", 0.2058, 0.5079, 0.2809], ["O", "1a", 0.1983, 0.6511, 0.567], ["O", "1a", 0.219, 0.7835, 0.9103], ["O", "1a", 0.2358, 0.4192, 0.7272], ["O", "1a", 0.2565, 0.3878, 0.0623], ["O", "1a", 0.2941, 0.0776, 0.0767], ["O", "1a", 0.3466, 0.1222, 0.7443], ["O", "1a", 0.3536, 0.8484, 0.233], ["O", "1a", 0.3993, 1.0016, 0.5376], ["O", "1a", 0.5549, 0.7988, 0.5509], ["O", "1a", 0.565, 0.3542, 0.6275], ["O", "1a", 0.5904, 0.033, 0.1201], ["O", "1a", 0.6192, 0.4718, 0.0445], ["O", "1a", 0.7916, 0.836, 0.127], ["O", "1a", 0.8081, 0.6968, 0.6144], ["O", "1a", 0.8096, 0.93, 0.4454], ["O", "1a", 0.8721, 0.7114, 0.9537], ["O", "1a", 0.9078, 0.4417, 0.6211], ["O", "1a", 0.94, 0.4216, 0.9568], ["O", "1a", 0.9534, 0.1739, 0.0999], ["O", "1a", 0.9408, 0.3031, 0.4068], ["O", "1a", 0.9467, 0.0252, 0.7688]], "relaxed_in": "r²SCAN+U (U = 2.3 eV on Co and 1 eV on V)", "starting_structure": "a calculated one from the Materials Project"}, "values": {"filled_shells": {"Co 3d": {"electrons_per_atom": 7.1, "centre_eV": -2.91, "lower_mark_eV": -5.8, "upper_mark_eV": -0.8}, "Sn 5s": {"electrons_per_atom": 1.8, "centre_eV": -4.26, "lower_mark_eV": -8.5, "upper_mark_eV": -1.1}, "Sn 5p": {"electrons_per_atom": 0.9, "centre_eV": -4.32, "lower_mark_eV": -7.8, "upper_mark_eV": -1.4}, "V 3d": {"electrons_per_atom": 3.0, "centre_eV": -2.93, "lower_mark_eV": -7.7, "upper_mark_eV": -0.1}, "P 3p": {"electrons_per_atom": 1.0, "centre_eV": -6.59, "lower_mark_eV": -7.8, "upper_mark_eV": -3.7}, "O 2p": {"electrons_per_atom": 5.0, "centre_eV": -4.42, "lower_mark_eV": -7.9, "upper_mark_eV": -2.0}}, "shares_within_0.3_eV_of_the_valence_band_top_percent": {"V 3d": 71, "O 2p": 23, "Sn 5s": 1, "P 3p": 1, "Sn 5p": 1, "Co 3d": 1, "the rest": 2}, "shares_within_0.3_eV_of_the_conduction_band_bottom_percent": {"V 3d": 75, "O 2p": 20, "P 3p": 1, "Sn 5p": 1, "the rest": 3}, "shares_of_the_highest_filled_state_percent": {"V 3d": 72, "O 2p": 23, "P 3p": 1, "Sn 5s": 1, "the rest": 2}, "shares_of_the_lowest_empty_state_percent": {"V 3d": 75, "O 2p": 20, "P 3p": 1, "Sn 5p": 1, "the rest": 3}, "other_spins_edge_below_the_valence_band_top_eV": 1.02, "other_spins_edge_above_the_conduction_band_bottom_eV": 0.91, "top_and_bottom_have_opposite_spins": false}, "ground_state": {"method": "r²SCAN+U", "program": "our DFT code", "energy_above_hull_meV_per_atom": 60, "magnetic_order": "ferrimagnetic", "kind_of_order_is_decided_in_this_method": false}, "notes_on_the_results": {"notes": ["The remaining notes are on the crystal's structure and ground state.", "The magnetic order is undecided, since the lowest states are too close to rank with confidence.", "The electrons with a U may settle in several states, and this is the lowest that a search found in this cell."]}, "run_times": {"this_property": ["Our DFT code, r²SCAN+U single point with density of states (37 atoms, 80 k-points, 504-point k-mesh for the density of states, spin-polarised): 25 min on 16 vCPUs (Intel Xeon)."]}}